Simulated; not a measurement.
{"formula": "V5Se4", "space_group": "C2/m", "property": "Bader charges", "method": {"name": "r²SCAN, with Bader's analysis of the density", "program": "our DFT code", "known_error": "In our tests on over 100 crystals, our DFT code's and VASP's mean charges of an element differed by 0.01 e in the median, and by about 0.3 e at most, in perchlorates, where our DFT code's match a calculation with all the electrons."}, "notes": ["Sites are numbered by element in the order of the structure's list, and are given only where an element's atoms differ by 0.05 e or more.", "A Bader charge is not an oxidation state: in a salt it's usually smaller, and in an alloy it also counts how the atoms share the space.", "Our own script averages the atoms' charges, and gives any maximum of the density on a bond between two like atoms of a non-metal or metalloid to those atoms.", "Electrons between the atoms, as in an electride, count as an atom's unless the density has a maximum there.", "The remaining notes are on the crystal's structure and ground state.", "r²SCAN can give a metal moments that are too large, or that the real one lacks, and can choose the wrong order.", "r²SCAN's large moments on V made several metals' volumes over 5% too large in our tests."], "caution": "The crystal's structure or ground state is in some doubt; see the notes after the results.", "structure": {"cell": {"a": 12.833, "b": 3.817, "c": 9.039, "beta": 131.65}, "sites": [["V", "2a", 0, 0, 0], ["V", "4i", 0.3078, 0, 0.6913], ["V", "4i", 0.4053, 0, 0.0726], ["Se", "4i", 0.0652, 0, 0.3389], ["Se", "4i", 0.2629, 0, 0.1904]], "relaxed_in": "r²SCAN", "starting_structure": "a calculated one from the Materials Project"}, "values": {"mean_charges_e": {"V": 0.9, "Se": -1.12}, "charges_of_unlike_sites_e": {"V1": 0.71, "V2": 0.99, "V3": 0.9}, "mean_basin_volumes_Å3": {"V": 11.7, "Se": 26.8}}, "ground_state": {"method": "r²SCAN", "program": "our DFT code", "energy_above_hull_meV_per_atom": 63, "magnetic_order": "antiferromagnetic"}, "notes_on_the_results": {"notes": ["The remaining notes are on the crystal's structure and ground state.", "The crystal's relaxation began in space group I4/m with 9 atoms in the primitive cell, and didn't keep that symmetry.", "The ground state's bands, in r²SCAN, touch or overlap only slightly, and that functional can close a real gap."]}, "run_times": {"this_property": ["Our DFT code, r²SCAN single point with Bader charges (18 atoms, 324 k-points, spin-polarised): 2.0 min on 16 vCPUs (Intel Xeon)."]}}